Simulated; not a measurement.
{"formula": "Ag2HgGeTe2S2", "space_group": "C2", "property": "refractive index and optical absorption", "method": {"name": "r²SCAN+rVV10 by independent particles, moved to HSE06's gap, without excitons, local fields, phonons or spin–orbit coupling", "program": "dft", "known_error": "In our tests on 54 crystals with direct gaps over 1.2 eV, it missed the refractive index measured below the gap by 3% on average, while Abbe numbers were about a quarter too high, and absorption near the edge was often only half the measured."}, "notes": ["The onsets share the error of HSE06's gap. In our tests on 80 compounds of Cu or Ag, HSE06 missed the measured gap by 0.35 eV on average, and was usually too narrow.", "The remaining notes are on the crystal's structure and ground state.", "The ground state's two gaps alone don't show whether spin–orbit coupling has inverted the bands.", "r²SCAN+rVV10 puts Cu's and Ag's filled d levels too high, so such a compound's gap is typically 0.6 to 1.1 eV too narrow, and can close.", "With spin–orbit coupling a gap in r²SCAN+rVV10 is usually too narrow, unless the bands are inverted, so it needn't be nearer the real one than the gap without."], "caution": "Some of these results are doubtful; see the notes after them.", "structure": {"cell": {"a": 13.286, "b": 5.929, "c": 5.912, "beta": 114.69}, "sites": [["Ag", "4c", 0.245, 0, 0.3191], ["Hg", "2a", 0, 0.4226, 0], ["Ge", "2b", 0, 0.9197, 0.5], ["Te", "4c", 0.139, 0.1829, 0.8427], ["S", "4c", 0.1063, 0.7268, 0.3582]], "relaxed_in": "r²SCAN+rVV10", "starting_structure": "a calculated one from the Open Quantum Materials Database"}, "values": {"refractive_index_at_long_wavelengths": 3.11, "electronic_permittivity": 9.68, "refractive_index_at_589_nm": 3.38, "refractive_index_at_589_nm_by_polarisation": {"nearly perpendicular to the ab plane": 3.21, "along b": 3.24, "at 9° from a": 3.67}, "birefringence_at_long_wavelengths": 0.157, "birefringence_at_589_nm": 0.461, "abbe_number": null, "onset_of_direct_absorption_at_1_per_μm_eV": 0.89, "onset_above_band_gap_eV": 0.03, "onset_of_direct_absorption_at_10_per_μm_eV": 1.79, "direct_absorption_at_589_nm_per_μm": 13, "efficiency_of_an_ideal_solar_cell_0.5_μm_thick_by_direct_absorption_percent": 26.9}, "ground_state": {"method": "r²SCAN+rVV10", "program": "dft", "energy_above_hull_meV_per_atom": 47, "magnetic_order": "none"}, "notes_on_the_results": {"notes": ["Every transition is moved up by 0.44 eV, which makes the least direct gap 0.87 eV, as in HSE06. That is also its band gap.", "The transition across r²SCAN+rVV10's least direct gap, at Γ, is allowed: its Kane energy 2|p|²/m is 3.15 eV, as a mean over polarisations. That is summed over the 2 transitions within about 0.03 eV of the lowest.", "Some polarisation reaches 1 per μm at 0.87 eV, and at 1.20 eV all of them do, a spread of 0.33 eV. The first polarisation lies at 42° from c and the last at 21° from a, 87° apart.", "Up to 8 eV, the mean ε₂, smoothed, has a peak of 9.4 at 4.4 eV.", "Light of 589 nm lies above the direct gap, so the index there is the real part of a complex one, which we haven't tested and which can change fast with the wavelength. The mean index doesn't rise from 656 nm to 486, where it is 3.34 and 3.32, so it has no Abbe number.", "Sunlight (AM1.5G) offers 52.1 mA/cm² above the band gap of 0.86 eV, of which a film 500 nm thick on a mirror, with no reflection at its front, absorbs 50.7. With only the radiative loss of a perfect absorber with that gap, a film's efficiency would be 26.9%. That is as uncertain as the absorption near the edge.", "The shift exceeds the gap that it corrects, so the strength of the absorption near the edge is uncertain. If p, d or f levels of Hg and Te form a band edge, spin–orbit coupling mixes them, which can shrink the spread between polarisations.", "Spin–orbit coupling, which is left out, narrows the least direct gap by 0.12 eV, and may move the onsets by as much."]}, "run_times": {"this_property": ["HSE06 single point with band energies (8 atoms, 75 k-points, bands at 3 k-points): 46 s on 16 vCPUs (Intel Xeon).", "HSE06 single point (8 atoms, 75 k-points): 53 s on 16 vCPUs (AMD EPYC).", "r²SCAN+rVV10 single point with independent-particle optics, 2 runs (8 atoms, 147 k-points): 48 s (1 k-point for the optics, 11 empty bands) and 11 min (39 empty bands) on 4 vCPUs (AMD EPYC).", "Together these used 75 vCPU-minutes."]}}